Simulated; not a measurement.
{"title": "H₂O breaking the Si–Si dimer bond of (*Si)₂(*SiH)Si(CH₃), on Si(100)-(2×1), with one H on each dimer atom", "sort": "cleavage of a dimer bond", "process": "chemical etching, by neutral molecules or atoms in a vacuum, with no ions, light or solvent", "equation": "(*Si)₂(*SiH)Si(CH₃) + H₂O(g) → (*Si)₂Si(CH₃)(OH) + *SiH₂", "notation": "A star marks an atom that is bound to the rest of the solid, a dot a dangling bond, and (g) one molecule or atom in the gas.", "surface": "Si(100)-(2×1), with one H on each dimer atom. On the reacting Si atom, CH₃ took the place of H.", "molecules": ["H₂O, water"], "series": [{"series": "A molecule breaks one of a surface atom's bonds (the proton's relay: none; the surface: Si(100)-(2×1), with one H on each dimer atom; the site: 1; the bond: to *SiH (a dimer bond); the atom's end groups: (CH₃); the atom's bonds to the solid: 3)", "what_changes": "the etchant", "here": "H₂O"}, {"series": "A molecule breaks one of a surface atom's bonds (the etchant: H₂O; the proton's relay: none; the surface: Si(100)-(2×1), with one H on each dimer atom; the site: 1; the bond: to *SiH (a dimer bond); the atom's bonds to the solid: 3)", "what_changes": "the atom's end groups", "here": "(CH₃)"}, {"series": "A molecule breaks one of a surface atom's bonds (the etchant: H₂O; the proton's relay: none; the atom's end groups: (CH₃); the atom's bonds to the solid: 3; the kind of bond: one to the solid)", "what_changes": "the surface and its site", "here": "Si(100)-(2×1), with one H on each dimer atom; site 1; (*Si)₂(*SiH)Si(CH₃); bond to *SiH (a dimer bond)"}], "method": {"slab": "The slab was cut from the bulk crystal, with 7 atomic layers and an H-capped back. The lowest 2 layers and their H are held. For this record DFT relaxed all but the 32 held atoms of the slab's 83 (Si₅₆CH₂₆), in a periodic cell of 10.87 by 10.87 Å at 90° (1.18 nm²) that is 25 Å high. The cell's sides and the held atoms' places were set beforehand, with our DFT code, another plane-wave PAW code.", "dft": "Plane-wave PAW DFT in VASP 6.6.1, with a cutoff of 500 eV, a 2×2 mesh of k-points shifted from Γ by 0.5 and 0.5 of a step, Gaussian smearing of 0.01 eV and a dipole correction. Each gas is one molecule in a box, at the same cutoff. The PAW datasets are VASP's C_GW_new, H_GW, O_GW_new and Si, whose projectors are applied in real space on slabs. Structures were converged on r²SCAN+rVV10's own forces, to 0.03 eV/Å unless a doubt says otherwise, by our optimiser, in which a learned potential only chooses the next point. Each energy is then a single point from a fresh start, with its total moment held at a whole number. Where a closed shell on a slab had orbitals that polarise easily, or a narrow gap, a start with opposed moments was tried too, and a triplet if that won, if the gap was narrow or, in r²SCAN+rVV10, if one atom had filled and empty levels close together. A molecule with a small gap was tried at other total moments. Other methods began from r²SCAN+rVV10's moments, and on a slab kept an open shell's total. The lowest state is given, and that search can miss a lower one. The values in HSE06-D3(BJ), rev-vdW-DF2 and RPBE are such single points on r²SCAN+rVV10's structures, and not those methods' own minima or saddles. RPBE has no dispersion term, so can put a state that dispersion binds, as it does a large adsorbed molecule, far too high. Short launches in RPBE start each run, seed its spins, and print the charges of r²SCAN+rVV10's orbitals, which they then hold still. Their energies and forces, of which VASP can warn, aren't used. HSE06's exact exchange is on VASP's coarser grid (PRECFOCK = Fast), which by an estimate puts about 1% of such cases off by 0.02 to 0.05 eV, or over 10% of a small value.", "search": "Paths were searched with the potential PET-MAD (PET-MAD-S 1.6, learned from r²SCAN without spin), with D3(BJ) added. From 1 choice of reacting atoms it relaxed 104 poses with the bonds half made, tried to climb from 10 of them to saddles, and drove the bonds from 10 other starts, and found 17 paths, repeats included. 4 of the lowest paths were then tried in DFT. The record gives one that runs downhill from the gas if there is one, and otherwise the lowest, preferring those without side reactions. Each saddle has a negative curvature in DFT, and was followed down on both sides. A lower path, or another reaction altogether, may exist. Any barrier between the gas and the path's start wasn't searched for in DFT. Beside those counts, a second search from 27 new starts, with another learned potential, offered DFT two further paths. The lowest product was also sought by a second search, from new starts.", "clusters": "A value “on a cluster” is the slab's in HSE06-D3(BJ), plus the named method's less HSE06-D3(BJ)'s on CH18OSi9, which is cut from each structure around the reacting atoms, with H on its 12 cut bonds. A gas is its own cluster. Those runs are PySCF's, all-electron and scalar-relativistic (X2C), with density fitting and no counterpoise correction. The functionals are in x2c-TZVPPall with added diffuse functions, and the VV10 and rVV10 terms are evaluated on densities that were converged without them. Whatever the cluster leaves out, such as most of a molecule's binding by dispersion, stays the hybrid's. As a test of the cut, the change from r²SCAN+rVV10 to HSE06-D3(BJ) in the barrier differs by 0.04 eV between cluster and slab, or 2% of that value. In six steps of deposition, ωB97M-V's values on a cluster lay a mean 0.07 eV (6%) from its values on the whole slab in our DFT code, mostly binding more, and 0.19 eV (25%) for one adsorption.", "zero_point_terms": "They are harmonic, from the vibrations of 14 atoms at and around the reacting bonds, with all the others held. DFT's are from central differences of 0.03 Å, which soften the turning of an X–H, so that a free H₂'s or HF's reads up to about 200i cm⁻¹. "}, "known_errors": ["Where 17 saddles from the same search were set against experiments, mostly for small molecules on silicon and metals, r²SCAN+rVV10's energy from the gas was off by 0.38 eV on average (70% of their mean size), and too low in 16. Against seven measured activation energies of eliminations from silanes, halodisilanes and germanes in the gas, r²SCAN+rVV10 with zero-point terms was off by 0.18 eV on average (8%), and missed our mark on the changes between like reactions (0.28 eV off, or about 100% of their mean size). On those molecules ωB97M-V (7%) and CCSD(T) (5%) met our marks. The highest step of one atom's removal didn't predict the measured activation energies of eight whole etches of Si and SiO₂, and missed our mark. Three of those, all by halogens or their atoms, had a stage for which no path to a stable product was found, and the other five were off by 0.8 eV on average (about 80%). These checks, and any counts of repeated searches, are from calculations in our DFT code, another code. The quickest 26 of 28 steps that were searched afresh in both codes had the same sort of outcome, though in one a search found only a part of the path. Their r²SCAN+rVV10 barriers and other energies differed by a mean 0.018 eV (under 2%), and by at most 0.05 eV but for two reaction energies (0.13 and 0.28 eV), whose searches probably found different products. The other 2 weren't compared.", "In a random 44 steps with a whole barrier, a harder search from another seed moved that by a mean 0.04 eV (3%), and lowered no highest saddle by over 0.05 eV, but in two it found only a barrier 0.3 or 0.5 eV (5 or 48%) higher. Of eight with a partial or stray path, it lowered one by 1.05 eV (75% of those barriers' mean). Of 11 with no barrier, it gave a saddle in one. ", "Energies are electronic ones, extrapolated to no smearing, with no zero-point, thermal or entropy terms and no spin–orbit coupling. They hold for this slab and coverage, and the slab's size wasn't varied for this case."], "doubts": ["This is the flat monohydride, whereas a wafer that was last cleaned in HF is rougher and richer in H."], "reacting_bonds": {"mechanism_searched": "The reacting Si atom gains OH, and the Si atom from which it parts gains H.", "site_and_mechanism": "directly", "bonds_to_form": ["Si49–O84", "Si52–H85"], "bonds_to_break": ["O84–H85", "Si49–Si52"]}, "outcome": "One saddle was found on the path.", "values": [{"quantity": "barrier", "definition": "The energy of the saddle less that of the path's start.", "eV": {"r²SCAN+rVV10": 1.54, "HSE06-D3(BJ)": 1.57, "rev-vdW-DF2": 1.46, "RPBE": 1.8, "ωB97M-V on a cluster": 1.6}, "agreement": "The slab's 3 methods with dispersion span 0.11 eV, or 7% of r²SCAN+rVV10's value.", "zero_point_term_to_add_eV": {"r²SCAN+rVV10": -0.02}}, {"quantity": "saddle's energy from the gas", "definition": "The energy of the saddle less that of the reactants apart. It's negative where the saddle lies below the gas's level.", "eV": {"r²SCAN+rVV10": 1.33, "HSE06-D3(BJ)": 1.38, "rev-vdW-DF2": 1.28, "RPBE": 1.86, "ωB97M-V on a cluster": 1.43}, "agreement": "The slab's 3 methods with dispersion agree on the sign, and span 0.10 eV, or 8% of r²SCAN+rVV10's value. RPBE, without dispersion, has the same sign as r²SCAN+rVV10.", "zero_point_term_to_add_eV": {"r²SCAN+rVV10": 0.03}}, {"quantity": "reverse barrier", "definition": "The energy of the saddle less that of the path's end.", "eV": {"r²SCAN+rVV10": 2.04, "HSE06-D3(BJ)": 1.96, "rev-vdW-DF2": 1.88, "RPBE": 1.85, "ωB97M-V on a cluster": 2.23}, "agreement": "The slab's 3 methods with dispersion span 0.16 eV, or 8% of r²SCAN+rVV10's value.", "zero_point_term_to_add_eV": {"r²SCAN+rVV10": 0.01}}, {"quantity": "largest rise", "definition": "Each method's own largest rise from one state to a later one, between the reactants and the products, among the states that it calculated. In r²SCAN+rVV10 it's from the path's start to the saddle.", "eV": {"r²SCAN+rVV10": 1.54, "HSE06-D3(BJ)": 1.57, "rev-vdW-DF2": 1.46, "RPBE": 1.86, "ωB97M-V on a cluster": 1.6}, "agreement": "The slab's 3 methods with dispersion span 0.11 eV, or 7% of r²SCAN+rVV10's value.", "zero_point_term_to_add_eV": {"r²SCAN+rVV10": -0.02}}, {"quantity": "adsorption energy", "definition": "The energy of the path's start less that of the reactants apart. It's negative where the gas binds, before it reacts. Only places near the reacting sites were searched.", "eV": {"r²SCAN+rVV10": -0.21, "HSE06-D3(BJ)": -0.18, "rev-vdW-DF2": -0.18, "RPBE": 0.06, "ωB97M-V on a cluster": -0.18}, "agreement": "The slab's 3 methods with dispersion agree on the sign, and span 0.03 eV, or 14% of r²SCAN+rVV10's value. RPBE, without dispersion, has the opposite sign to r²SCAN+rVV10.", "zero_point_term_to_add_eV": {"r²SCAN+rVV10": 0.04}}, {"quantity": "reaction energy", "definition": "The energy of the path's end less that of the reactants apart. It's negative where the step releases energy. The product is the minimum in which this path ends, and may not be the lowest.", "eV": {"r²SCAN+rVV10": -0.71, "HSE06-D3(BJ)": -0.58, "rev-vdW-DF2": -0.6, "RPBE": 0.01, "ωB97M-V on a cluster": -0.8}, "agreement": "The slab's 3 methods with dispersion agree on the sign, and span 0.13 eV, or 18% of r²SCAN+rVV10's value.", "zero_point_term_to_add_eV": {"r²SCAN+rVV10": 0.01}}], "rate_constants": {"about": "log₁₀ of rates in s⁻¹ over one saddle at one site, by harmonic transition-state theory. Each takes its method's energies, and r²SCAN+rVV10's quantum vibrations of the atoms that the zero-point terms cover, with those under 50 cm⁻¹ raised to that. The spread is that of the methods with dispersion. It isn't the whole error, since tunnelling, other paths, anharmonic motion and the other atoms' entropy are left out. None is given where a barrier is too low for the theory, or from a molecule that the method binds by under 3kT. They haven't been checked against measurements, and aren't rates of growth or etching.", "tables": [{"of": "From the gas over the saddle. It's for a free site and an ideal gas at 1 Torr, and holds while adsorbed molecules mostly desorb again. None is given where they would mostly fill the site.", "rates": [{"celsius": 25, "log10_per_second": {"r²SCAN+rVV10": -20.5, "HSE06-D3(BJ)": -21.5, "rev-vdW-DF2": -19.7, "RPBE": -29.6, "ωB97M-V on a cluster": -22.2}, "spread_in_decades": 2.5}, {"celsius": 250, "log10_per_second": {"r²SCAN+rVV10": -10.9, "HSE06-D3(BJ)": -11.4, "rev-vdW-DF2": -10.4, "RPBE": -16.0, "ωB97M-V on a cluster": -11.8}, "spread_in_decades": 1.4}, {"celsius": 600, "log10_per_second": {"r²SCAN+rVV10": -5.6, "HSE06-D3(BJ)": -5.9, "rev-vdW-DF2": -5.3, "RPBE": -8.7, "ωB97M-V on a cluster": -6.2}, "spread_in_decades": 0.9}]}, {"of": "From the path's start over the saddle. The molecule can desorb instead, so this doesn't rank gases by how readily they react.", "rates": [{"celsius": 25, "log10_per_second": {"r²SCAN+rVV10": -14.8, "HSE06-D3(BJ)": -15.3, "rev-vdW-DF2": -13.4, "RPBE": null, "ωB97M-V on a cluster": -15.9}, "spread_in_decades": 2.5}, {"celsius": 250, "log10_per_second": {"r²SCAN+rVV10": -4.1, "HSE06-D3(BJ)": -4.3, "rev-vdW-DF2": -3.3, "RPBE": null, "ωB97M-V on a cluster": -4.7}, "spread_in_decades": 1.4}]}, {"of": "Backwards from the path's end over the saddle.", "rates": [{"celsius": 25, "log10_per_second": {"r²SCAN+rVV10": -22.6, "HSE06-D3(BJ)": -21.3, "rev-vdW-DF2": -19.9, "RPBE": -19.4, "ωB97M-V on a cluster": -25.8}, "spread_in_decades": 5.9}, {"celsius": 250, "log10_per_second": {"r²SCAN+rVV10": -7.7, "HSE06-D3(BJ)": -6.9, "rev-vdW-DF2": -6.1, "RPBE": -5.8, "ωB97M-V on a cluster": -9.5}, "spread_in_decades": 3.4}, {"celsius": 600, "log10_per_second": {"r²SCAN+rVV10": 0.3, "HSE06-D3(BJ)": 0.7, "rev-vdW-DF2": 1.2, "RPBE": 1.4, "ωB97M-V on a cluster": -0.8}, "spread_in_decades": 2.0}]}]}, "notes": ["A separate search over sites and conformers found no product of this equation alone that lies more than 0.05 eV below this path's."], "states": {"about": "All of these are r²SCAN+rVV10's, unless a key names another method. An atom's number is its place in the cell, and a bonded neighbour is any atom within about 1.3 times the sum of the covalent radii, which at a saddle can be a mere contact. Energies count from the surface before the step, with any arriving gas far away. An imaginary wavenumber is from DFT's curvature along a direction that the optimiser's model gave, so its size is roughly a lower limit. Stiff vibrations are the harmonic ones above 1300 cm⁻¹, of the atoms around the reacting bonds alone. A slab's gap and edges are those of the whole thin slab at its k-points, surface states and underside included, so they aren't the material's own. Those points omit Γ, so they can overstate even the slab's gap, and serve only to compare states. Where a molecule has no bound empty level, its LUMO is a state of its box. The dipole is the whole cell's, and is positive where its positive end is on top. Bader's charges are left out where their basins were doubtful, and on a slab with covalent bonds between like atoms, where their signs can mislead. Hirshfeld's are on another scale, and are usually several times smaller. ", "in_order": [{"state": "the surface before the step", "is": "a minimum", "lengths_Å": {"Si49–Si52": 2.41}, "stiff_vibrations_per_cm": [1434, 1437, 2143, 3012, 3097, 3102], "bonded_neighbours_Å": {"Si49": "C80 1.88, Si41 2.36, Si48 2.36, Si52 2.41", "Si52": "H75 1.50, Si44 2.35, Si43 2.35, Si49 2.41"}, "hirshfeld_charges_e": {"Si49": 0.12, "Si52": 0.07}, "gap_eV": {"r²SCAN+rVV10": 1.68, "HSE06-D3(BJ)": 2.11}, "band_edges_from_the_vacuum_eV": {"r²SCAN+rVV10": {"highest_filled": -5.09, "lowest_empty": -3.41}, "HSE06-D3(BJ)": {"highest_filled": -5.35, "lowest_empty": -3.24}}, "dipole_e_Å": 0.15}, {"state": "the arriving gas", "is": "a molecule of H₂O", "lengths_Å": {"O84–H85": 0.96}, "stiff_vibrations_per_cm": [1629, 3778, 3882], "bonded_neighbours_Å": {"O84": "H85 0.96, H86 0.96", "H85": "O84 0.96"}, "hirshfeld_charges_e": {"O84": -0.31, "H85": 0.15}, "homo_lumo_gap_eV": {"r²SCAN+rVV10": 7.19, "HSE06-D3(BJ)": 7.95}}, {"state": "the path's start", "is": "a minimum", "energy_eV": -0.21, "lengths_Å": {"Si49–O84": 3.78, "Si52–H85": 3.07, "O84–H85": 0.96, "Si49–Si52": 2.42}, "bonded_neighbours_Å": {"Si49": "C80 1.88, Si48 2.36, Si41 2.36, Si52 2.42", "Si52": "H75 1.50, Si43 2.36, Si44 2.36, Si49 2.42", "O84": "H86 0.96, H85 0.96", "H85": "O84 0.96"}, "hirshfeld_charges_e": {"Si49": 0.13, "Si52": 0.07, "O84": -0.27, "H85": 0.14}, "gap_eV": {"r²SCAN+rVV10": 1.68, "HSE06-D3(BJ)": 2.11}, "dipole_e_Å": 0.07}, {"state": "the saddle", "is": "a saddle", "energy_eV": 1.33, "lengths_Å": {"Si49–O84": 1.96, "Si52–H85": 2.12, "O84–H85": 1.02, "Si49–Si52": 3.2}, "angles_deg": {"H85–O84–Si49": 96, "Si52–Si49–O84": 67, "O84–H85–Si52": 150, "Si49–Si52–H85": 46}, "imaginary_wavenumber_per_cm": 244, "bonded_neighbours_Å": {"Si49": "C80 1.88, O84 1.96, Si41 2.35, Si48 2.38", "Si52": "H75 1.51, Si43 2.33, Si44 2.33", "O84": "H86 0.98, H85 1.02, Si49 1.96", "H85": "O84 1.02"}, "hirshfeld_charges_e": {"Si49": 0.22, "Si52": -0.03, "O84": -0.15, "H85": 0.09}, "gap_eV": {"r²SCAN+rVV10": 1.68, "HSE06-D3(BJ)": 2.09}, "dipole_e_Å": 0.28}, {"state": "the path's end", "is": "a minimum", "energy_eV": -0.71, "lengths_Å": {"Si49–O84": 1.67, "Si52–H85": 1.48, "O84–H85": 2.46, "Si49–Si52": 4.15}, "stiff_vibrations_per_cm": [1425, 1429, 2130, 2194, 3010, 3088, 3125, 3803], "bonded_neighbours_Å": {"Si49": "O84 1.67, C80 1.86, Si48 2.35, Si41 2.36", "Si52": "H85 1.48, H75 1.50, Si43 2.35, Si44 2.35", "O84": "H86 0.96, Si49 1.67", "H85": "Si52 1.48"}, "hirshfeld_charges_e": {"Si49": 0.26, "Si52": 0.13, "O84": -0.27, "H85": -0.07}, "gap_eV": {"r²SCAN+rVV10": 1.72, "HSE06-D3(BJ)": 2.15}, "dipole_e_Å": 0.26}]}, "structures": {"about": "Positions in Å of the reacting groups and the atoms that hold them, with the vacuum along +z. The minima and saddles are r²SCAN+rVV10's. The slab is periodic in its plane, so two bonded atoms may be printed a cell apart.", "the path's start": "Si41 4.15 6.70 13.74; Si43 4.00 1.44 13.72; Si44 6.71 4.15 13.73; Si48 1.45 4.00 13.71; Si49 3.19 4.95 14.99; Si52 4.90 3.24 14.94; H75 5.29 2.80 16.32; C80 2.59 5.45 16.70; O84 5.67 5.33 17.82; H85 5.83 4.40 17.62; H86 6.54 5.74 17.75", "the saddle": "Si41 4.14 6.73 13.71; Si43 4.02 1.41 13.72; Si44 6.72 4.10 13.72; Si48 1.48 3.99 13.76; Si49 2.88 5.34 15.13; Si52 5.09 3.03 15.01; H75 5.82 2.29 16.10; C80 1.60 6.25 16.16; O84 3.96 5.24 16.76; H85 4.59 4.51 16.43; H86 4.46 6.06 16.92", "the path's end": "Si41 4.12 6.75 13.72; Si43 4.03 1.39 13.75; Si44 6.76 4.12 13.74; Si48 1.38 4.05 13.72; Si49 2.78 5.35 15.08; Si52 5.72 2.43 15.01; H75 6.79 1.38 14.97; C80 1.99 6.37 16.43; O84 3.72 4.19 15.83; H85 5.53 2.66 16.46; H86 4.18 4.45 16.63"}, "run_times": ["relaxations with the learned potential PET-MAD and D3(BJ) (83 atoms): 53 s on 8 vCPUs (AMD EPYC).", "search for the step's paths with the learned potential PET-MAD and D3(BJ) (86 atoms): 1,694 s on 16 vCPUs (AMD EPYC).", "starts for a second search with the learned potential PET-MAD and D3(BJ) (86 atoms): 324 s on 8 vCPUs (AMD EPYC).", "searches for saddles and their ends with a learned potential, and not DFT (86 atoms): 41 s on one shared H100.", "single points on a second search's paths with the learned potential PET-MAD and D3(BJ) (86 atoms): 42 s on 4 vCPUs (AMD EPYC).", "search for the lowest product with the learned potential PET-MAD and D3(BJ) (86 atoms): 338 s on 16 vCPUs (AMD EPYC).", "first guesses at the step's saddles with the learned potential PET-MAD and D3(BJ) (86 atoms): 333 s on 16 vCPUs (AMD EPYC).", "relaxations with a learned potential, and not DFT (86 atoms): 21 s on one shared H100.", "checks of the proposed structures with the learned potential PET-MAD and D3(BJ) (86 atoms): 14 s on 8 vCPUs (AMD EPYC).", "single points of a molecule or a capped cluster in HSE06-D3(BJ), ωB97M-V, r²SCAN+rVV10, in a triple-zeta basis, in PySCF, 4 runs (26 to 29 atoms): 197 to 392 s each on 16 vCPUs (AMD EPYC, Intel Xeon).", "single points of a molecule or a capped cluster in HSE06-D3(BJ), ωB97M-V, r²SCAN+rVV10, in a triple-zeta basis, in PySCF (3 atoms): 12 s on 8 vCPUs (AMD EPYC)."]}